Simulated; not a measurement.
{"subject": "Diffusion of one Ga adatom on graphene", "series": ["Adatoms on graphene, in which the adatom changes", "Ga adatoms on free-standing monolayers, in which the monolayer changes"], "substrate": "The cell has C₅₀ and one adatom, in 12.27 × 12.27 Å at 60°, and is 15.5 Å high. The sheet is free-standing, with no atom held, and its unstrained r²SCAN+rVV10 lattice constant is 2.455 Å. The clean slab was relaxed in each semilocal method, also from one random shake, which found nothing lower by over 0.02 eV.", "method": {"r²SCAN+rVV10": "Plane-wave PAW in the DFT code, with a cutoff of 450 eV (the middle of a smooth one), 4 × 4 k-points centred on Γ, Gaussian smearing of 0.05 eV extrapolated to zero, and a dipole correction. Spin is collinear, with a free moment. Each site and saddle is converged to 0.03 eV/Å on DFT's own forces, and each saddle's DFT curvature along its path is negative or nearly zero, unless a doubt says otherwise. Forces had an SCF tolerance of 1e-6 eV an atom, which is looser than the default. Each energy had the default, and the program's search for lower electronic states.", "rev-vdW-DF2": "Converged in the same way at its own lattice constant (+0.4%), with a cutoff of 420 eV. Its points began at r²SCAN+rVV10's, and it had no search of its own for other sites or paths.", "PBEsol": "Converged in the same way at its own lattice constant (+0.2%), with a cutoff of 420 eV. Its points began at r²SCAN+rVV10's, and it had no search of its own for other sites or paths.", "search": "The learned potential PET-MAD-S v1.6.0, corrected to this case's 11 r²SCAN+rVV10 points, proposed the structures. From 4 unlike places it found 1 site and traced 1 path between sites. Exchange with the surface's atoms isn't covered. Every energy here is DFT's, but which sites a saddle joins, and the stability of each point in other directions, rest on that corrected potential.", "left_out": "The energies have no zero-point or thermal part, and no spin–orbit coupling. The cell is neutral, and the surface has no defects but those named."}, "known_errors": ["Against 87 measured barriers on flat faces, mostly of metals, r²SCAN+rVV10's median error is 26% (0.08 eV), more often too high than too low, which misses our mark of 20%. Between cases that share an adatom or a substrate and differ by over 0.1 eV, it has the right order in 169 of 186 pairs, with a mean error of 47% of the mean difference. The measurements have errors too, and those of different laboratories sometimes differ severalfold. Only 9 of them aren't on metals (Ge(001), Si(001), TiO2(110), graphene), and there the median error is 31% (0.09 eV), or 26% in PBEsol.", "Against 26 measured adsorption energies of metal atoms, nearly all on metals, r²SCAN+rVV10's median error is 26% (0.53 eV; always guessing the measured median gives 15%), and it binds too strongly in 21. That misses our mark of 10%.", "A harder search from other starts, begun on another potential, was made for 10 random cases of this sort. It changed 1 of 8 barriers by over 0.03 eV (+0.03 eV), and 1 more had a value in only one of the searches. Rearranged structures are only met by chance, and it met one over 0.1 eV below the usual search's lowest in none of those cases. In one its lowest site was 0.4 eV (15%) higher.", "In 5 random cases on sheets, a wider cell changed barriers by a mean of 0.01 eV (2% of their mean size) and at most 0.02 eV, and adsorption energies by a mean of 0.03 eV (1% of their mean size) and at most 0.08 eV. In 1 case the larger cell gave no barrier."], "meanings": "An adsorption energy is from the clean slab and the free atom, and is negative where the atom binds. A barrier for hopping is the highest saddle on the lowest route that was found from the adatom's lowest site to a copy of it, less that site's energy. A structure counts as rearranged, and not as a site, if an atom of the slab has left its place, or if the adatom lies over 2 Å below where it would touch the slab from above (by covalent radii).", "energies_eV": {"barrier for hopping, in the easiest direction": {"r²SCAN+rVV10": 0.102, "rev-vdW-DF2": 0.09, "PBEsol": 0.137}, "adsorption energy": {"r²SCAN+rVV10": -0.918, "rev-vdW-DF2": -0.98, "PBEsol": -1.119}}, "agreement_between_methods": ["The barrier for hopping spans 0.047 eV among these 3 methods, or 43% of their mean size.", "The adsorption energy spans 0.201 eV among these 3 methods, or 20% of their mean size.", "They agree on the sign of each energy that more than one of them gives."], "rates_per_second": {"about": "At 25, 100, 250 and 400 °C, for crossing one copy of that saddle from the site that its barrier counts from, by transition-state theory with no tunnelling or recrossing. Every method takes r²SCAN+rVV10's prefactors, which treat the adatom alone, on a held slab, as a quantum harmonic oscillator. The prefactors haven't been checked against measurements, and an error of 0.1 eV in a barrier changes a rate 49-fold at 25 °C and 5.6-fold at 400 °C.", "hopping, in the easiest direction": {"prefactor": "1.6e12, 1.6e12, 1.6e12, 1.6e12 (from vibrations of 1.2, 1.2 and 4.5 THz at the site, and 1.0 and 4.5 THz across the saddle)", "note": "The barrier is under 3 kT from 100 °C in rev-vdW-DF2, and from 250 °C in r²SCAN+rVV10, and from 400 °C in PBEsol. The motion is then no longer by separate hops, and the rate is only a scale.", "r²SCAN+rVV10": "2.9e10, 6.5e10, 1.6e11, 2.7e11", "rev-vdW-DF2": "4.7e10, 9.5e10, 2.1e11, 3.3e11", "PBEsol": "7.5e9, 2.2e10, 7.5e10, 1.5e11", "fastest_over_slowest": "6.2, 4.3, 2.8, 2.2"}}, "routes_in_r²SCAN+rVV10": {"barrier for hopping, in the easiest direction": "Routes of this height span the whole plane. On the corrected potential one of them has 1 move, of 2.5 Å, and advances by (-2.5, 0.0) Å."}, "sites_and_saddles_in_r²SCAN+rVV10": {"lowest site": {"place": "a hexagon's centre", "nearest_neighbours_A": "6 C at 2.59", "height_over_the_clean_slab's_outermost_atom_A": 2.15, "most_displaced_atom_of_the_slab": "C, by 0.01 Å", "adatom's_Bader_charge_e": 0.63, "adatom's_Hirshfeld_moment_muB": 0.0, "change_in_the_work_function_eV": -1.4, "atoms_around_the_adatom_A": "Ga 0.00 0.00 0.00; C -1.23 -0.71 -2.16; C 0.00 -1.42 -2.16; C -1.23 0.72 -2.16; C 1.24 -0.71 -2.16; C 0.00 1.43 -2.16; C 1.24 0.72 -2.16; C -2.46 -1.42 -2.15; C 0.00 -2.84 -2.15; C -2.46 1.43 -2.15; C 2.47 -1.42 -2.15; C 0.00 2.85 -2.15; C 2.47 1.43 -2.15"}, "saddle of the hop": {"energy_over_the_lowest_site_eV": 0.102, "place": "a bond's middle", "nearest_neighbours_A": "1 C at 2.36, 1 C at 2.37", "height_over_the_clean_slab's_outermost_atom_A": 2.23, "most_displaced_atom_of_the_slab": "C, by 0.02 Å", "adatom's_Bader_charge_e": 0.62, "adatom's_Hirshfeld_moment_muB": 0.0, "change_in_the_work_function_eV": -1.32, "adatom's_rough_share_of_the_motion_along_the_path": 0.98, "atoms_around_the_adatom_A": "Ga 0.00 0.00 0.00; C 0.00 0.71 -2.25; C 0.00 -0.73 -2.25; C 1.24 1.42 -2.24; C -1.24 1.42 -2.24; C 1.24 -1.43 -2.24; C -1.24 -1.43 -2.24; C 2.46 0.70 -2.23; C -2.46 0.70 -2.24; C 2.46 -0.72 -2.23; C -2.46 -0.72 -2.24; C 1.23 2.83 -2.24; C -1.23 2.83 -2.24; C 1.23 -2.85 -2.24; C -1.23 -2.85 -2.24; C 0.00 3.54 -2.24"}}, "clean_surface": {"work_function_eV": {"r²SCAN+rVV10": 4.27, "rev-vdW-DF2": 4.4, "PBEsol": 4.31}}, "free_atom": {"moment_muB": {"r²SCAN+rVV10": 1.0, "rev-vdW-DF2": 1.0, "PBEsol": 1.0}}, "run_times": ["r²SCAN+rVV10 scan of a sheet's lattice constant in the DFT code (2 atoms): 6 s on 8 vCPUs (AMD EPYC).", "r²SCAN+rVV10 relaxation of a clean slab (50 atoms): 67 s on 16 vCPUs (AMD EPYC).", "search for sites and paths on the learned potential PET-MAD-S v1.6.0 (51 atoms): 57 s on 8 vCPUs (AMD EPYC).", "r²SCAN+rVV10 single points that steer the search in the DFT code, 2 runs (51 atoms): 133 to 211 s each on 16 vCPUs (Intel Xeon).", "search for sites and paths on the learned potential PET-MAD-S v1.6.0, corrected to the DFT points so far, 2 runs (51 atoms): 120 to 279 s each on 8 vCPUs (AMD EPYC).", "r²SCAN+rVV10 points that settle a minimum, and its search for lower states, in the DFT code (51 atoms): 129 s on 16 vCPUs (AMD EPYC).", "r²SCAN+rVV10 points that settle a saddle, and its search for lower states, in the DFT code (51 atoms): 276 s on 16 vCPUs (AMD EPYC).", "r²SCAN+rVV10 single point of a clean slab, with the search for lower states, in the DFT code (50 atoms): 53 s on 16 vCPUs (AMD EPYC).", "r²SCAN+rVV10 states of a free atom in the DFT code (1 atoms): 423 s on 8 vCPUs (Intel Xeon).", "r²SCAN+rVV10 single points for the adatom's vibrations in the DFT code, 2 runs (51 atoms): 69 to 172 s each on 16 vCPUs (AMD EPYC, Intel Xeon).", "rev-vdW-DF2 scan of a sheet's lattice constant in the DFT code (2 atoms): 8 s on 8 vCPUs (AMD EPYC).", "rev-vdW-DF2 relaxation of a clean slab, 2 runs (50 atoms): 6 to 47 s each on 16 vCPUs (AMD EPYC).", "rev-vdW-DF2 single point of a clean slab, with the search for lower states, in the DFT code (50 atoms): 43 s on 16 vCPUs (AMD EPYC).", "rev-vdW-DF2 states of a free atom in the DFT code (1 atoms): 117 s on 8 vCPUs (AMD EPYC).", "rev-vdW-DF2 points that settle a minimum, and its search for lower states, in the DFT code (51 atoms): 105 s on 16 vCPUs (AMD EPYC).", "rev-vdW-DF2 points that settle a saddle, and its search for lower states, in the DFT code (51 atoms): 648 s on 16 vCPUs (AMD EPYC).", "PBEsol scan of a sheet's lattice constant in the DFT code (2 atoms): 5 s on 8 vCPUs (AMD EPYC).", "PBEsol relaxation of a clean slab, 2 runs (50 atoms): 5 to 38 s each on 16 vCPUs (AMD EPYC).", "PBEsol single point of a clean slab, with the search for lower states, in the DFT code (50 atoms): 46 s on 16 vCPUs (AMD EPYC).", "PBEsol states of a free atom in the DFT code (1 atoms): 41 s on 8 vCPUs (AMD EPYC).", "PBEsol points that settle a minimum, and its search for lower states, in the DFT code (51 atoms): 70 s on 16 vCPUs (AMD EPYC).", "PBEsol points that settle a saddle, and its search for lower states, in the DFT code (51 atoms): 465 s on 16 vCPUs (Intel Xeon)."]}